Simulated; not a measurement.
{"formula": "CsScP2Se3S4", "space_group": "C2", "property": "refractive index and optical absorption", "method": {"name": "r²SCAN+rVV10 by independent particles, moved to HSE06's gap, without excitons, local fields, phonons or spin–orbit coupling", "program": "dft", "known_error": "In our tests on 54 crystals with direct gaps over 1.2 eV, it missed the refractive index measured below the gap by 3% on average, while Abbe numbers were about a quarter too high, and absorption near the edge was often only half the measured."}, "notes": ["Local fields, which are strong in a molecule or a molecular ion, would lower the index most along its bonds, and can halve the birefringence.", "The onsets share the error of HSE06's gap. In our tests on 150 semiconductors to which it gave 1 to 4 eV, HSE06 missed the measured gap by 0.3 eV on average, and was up to about 1 eV too narrow in ionic ones.", "The remaining notes are on the crystal's structure and ground state.", "The gap in r²SCAN+rVV10 is typically 20 to 30% too narrow, by our tests."], "structure": {"cell": {"a": 9.013, "b": 9.909, "c": 6.85, "beta": 97.52}, "sites": [["Cs", "2a", 0, 0, 0], ["Sc", "2b", 0, 0.6242, 0.5], ["P", "4c", 0.1981, 0.2743, 0.5895], ["Se", "2b", 0, 0.1311, 0.5], ["Se", "4c", 0.1602, 0.6501, 0.1974], ["S", "4c", 0.1313, 0.4383, 0.7292], ["S", "4c", 0.1957, 0.8005, 0.6494]], "relaxed_in": "r²SCAN+rVV10", "starting_structure": "a calculated one from the Open Quantum Materials Database"}, "values": {"refractive_index_at_long_wavelengths": 2.29, "electronic_permittivity": 5.25, "refractive_index_at_589_nm": 2.44, "refractive_index_at_589_nm_by_polarisation": {"along c": 2.33, "along b": 2.41, "perpendicular to the bc plane": 2.57}, "birefringence_at_long_wavelengths": 0.155, "birefringence_at_589_nm": 0.234, "abbe_number": null, "onset_of_direct_absorption_at_1_per_μm_eV": 2.79, "onset_above_band_gap_eV": 0.1, "onset_of_direct_absorption_at_10_per_μm_eV": 3.36, "direct_absorption_at_589_nm_per_μm": 0, "efficiency_of_an_ideal_solar_cell_0.5_μm_thick_by_direct_absorption_percent": 6.9}, "ground_state": {"method": "r²SCAN+rVV10", "program": "dft", "energy_above_hull_meV_per_atom": 1, "magnetic_order": "none"}, "notes_on_the_results": {"notes": ["Every transition is moved up by 0.70 eV, which makes the least direct gap 2.71 eV, as in HSE06. That is also its band gap, to within 0.02 eV.", "The transition across r²SCAN+rVV10's least direct gap, at Γ, is weak: its Kane energy 2|p|²/m is 0.28 eV, as a mean over polarisations. The first transition at that point whose mean Kane energy is 1 eV or more lies 1.26 eV higher.", "Some polarisation reaches 1 per μm at 2.73 eV, and at 3.15 eV all of them do, a spread of 0.42 eV. The first polarisation lies nearly perpendicular to the bc plane and the last along b, 90° apart.", "Up to 10 eV, the mean ε₂, smoothed by 0.1 eV, has peaks of 5.2 at 4.3 eV, 6.0 at 6.9 eV and 5.3 at 9.5 eV.", "The mean index rises by 0.1446 from 656 to 486 nm, for an Abbe number of 10.0, which doesn't count, since the crystal absorbs at or near those wavelengths.", "Sunlight (AM1.5G) offers 4.1 mA/cm² above the band gap of 2.69 eV, of which a film 500 nm thick on a mirror, with no reflection at its front, absorbs 3.2. With only the radiative loss of a perfect absorber with that gap, a film's efficiency would be 6.9%."]}, "run_times": {"this_property": ["HSE06 single point with band energies (11 atoms, 45 k-points, bands at 6 k-points): 26 s on 16 vCPUs (AMD EPYC).", "r²SCAN+rVV10 single point with independent-particle optics (11 atoms, 54 k-points, 111 bands, k·p interpolation between the k-points): 66 s on 4 vCPUs (AMD EPYC).", "r²SCAN+rVV10 single point with independent-particle optics (11 atoms, 54 k-points, 1 k-point for the optics, 26 empty bands): 48 s on 4 vCPUs (AMD EPYC).", "Together these used 15 vCPU-minutes."]}}